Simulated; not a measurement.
{"formula": "FeNiP", "space_group": "P-62m", "property": "pair of antisites", "of": {"defect": "Fe and Ni on each other's sites", "charge": 0}, "method": {"name": "r²SCAN supercell, relaxed in a fixed cell", "program": "dft", "known_error": "It wasn't checked against measurement; in our tests larger cells changed it by up to 0.52 eV, and may change it by more where the two atoms aren't neighbours or leave their sites."}, "notes": ["Two nearby atoms of unlike elements, from among Fe and Ni, were exchanged in an antiferromagnetic supercell of 108 atoms that repeats every 11.6 Å, and all atoms were relaxed in the fixed cell.", "The remaining notes are on the crystal's structure and ground state.", "A real form can lie above another if it is made at high pressure or temperature. DFT can also misrank two forms, as r²SCAN puts rutile above anatase, and hcp Co above bcc.", "r²SCAN puts the magnetic metals Cr, Fe and Co too low in energy beside many of their compounds, so one that has been made can seem unstable, most of all where that element is among its competing phases.", "r²SCAN can give a metal moments that are too large, or that the real one lacks, and can choose the wrong order."], "caution": "The crystal's structure or ground state is in some doubt; see the notes after the results.", "structure": {"cell": {"a": 5.809, "c": 3.464}, "sites": [["Fe", "3f", 0.4056, 0, 0], ["Ni", "3g", 0.7452, 0, 0.5], ["P", "1a", 0, 0, 0], ["P", "2d", "1/3", "2/3", 0.5]], "relaxed_in": "r²SCAN", "starting_structure": "a calculated one from the Materials Project"}, "values": {"energy_to_exchange_two_nearby_atoms_eV": 0.18}, "ground_state": {"method": "r²SCAN", "program": "dft", "energy_above_hull_meV_per_atom": 12, "magnetic_order": "antiferromagnetic"}, "notes_on_the_results": {"notes": ["The cheapest pair is Fe–Ni (2.68 Å), whose exchange takes 0.18 eV.", "The mean distance to the atoms that were nearest to each site goes from 2.50 to 2.50 Å with Ni on Fe's site (2 Ni and 5 P, which end at 2.32 to 2.63 Å) and from 2.24 to 2.23 Å with Fe on Ni's site (4 P).", "The exchanged atoms' moments: Fe +1.6 μB, against −2.6 on its own site. Each is counted in a sphere whose size follows the atom's shortest bond, so part of a change can come from that. It has a net moment of 4.05 μB.", "A learned potential (PET-OMat) gave DFT its first guesses, and found no other low minimum by pushing the atoms around this pair, leaving aside any in which it goes back. Also relaxed: Fe–Ni (2.71 Å), 0.03 eV higher; Fe–Ni (2.62 Å), 0.06 eV higher; Fe–Ni (2.69 Å), 0.06 eV higher; Fe–Ni (2.64 Å), 0.12 eV higher.", "The remaining notes are on the crystal's structure and ground state.", "The crystal lies 12 meV per atom above another structure of this formula, one built by analogy with a form of FeCoP, in space group Pnma.", "In its magnetic order, a distortion strains the crystal by up to 0.4% and shifts atoms by up to 0.02 Å, which is averaged out in the structure that is given."]}, "run_times": {"this_property": ["The learned potential PET-OMat, relaxations of a supercell with an antisite pair (108 atoms, 5 defect positions): 34 s on 16 vCPUs (Intel Xeon).", "r²SCAN relaxation in a fixed cell, 6 runs (108 atoms, 16 k-points, spin-polarised): from 2.7 min (4 steps) to 22 min (5 steps) on 16 vCPUs, summing to 66 min.", "r²SCAN single point, 17 runs (spin-polarised): from 19 s (18 atoms, 750 k-points) to 26 min (108 atoms, 5×5×5 k-mesh) on 16 vCPUs, summing to 2.1 h.", "r²SCAN single point (18 atoms, 96 k-points, spin-polarised): 32 s on 4 vCPUs (Intel Xeon).", "r²SCAN single point, 4 runs (108 atoms, 5×5×5 k-mesh, spin-polarised): 17 to 25 min each on 32 vCPUs (Intel Xeon), summing to 80 min.", "Together these used 94 vCPU-hours.", "Its runs, timed or not, include those on the perfect crystal."]}}